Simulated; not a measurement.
{"material": "amorphous Ti₀.₇Sn₀.₃O₂ on 4H-SiC", "family": "amorphous insulators on GaN and silicon carbide", "design": {"channel": "4H-SiC", "host": "Ti", "guest": "Sn", "share": 0.3, "nitrogen": 0}, "what": "one cell of amorphous Ti₀.₇Sn₀.₃O₂", "formula": "Sn11Ti25O72", "method": "Quenched from the melt with the learned potential PET-MAD, which also gave the vibrations, and relaxed with its cell in r²SCAN (our DFT code). The gap with vibrations is from one snapshot, so its difference from the gap at rest is noisy. A gap is at Γ. It passes over one filled level for every 20 anions, and up to as many empty ones that are spread over fewer than ten atoms. Our DFT code is version 0.2.0, and VASP is version 6.6.1, in our patched build r10. PET-MAD gives forces in two ways, as the gradient of its energy and by a quicker direct prediction, which needn't agree with it. This cell was quenched with the gradient, and the glasses in the method's own check against measurements with the direct forces. The optical permittivity is from r²SCAN in VASP.", "check_against_measurements": {"summary": "Barriers for holes were compared with 18 photoemission values from three groups, mostly of simple oxides on GaN. A change of insulator within one group's values was 0.63 eV off, against 1.03 eV for predicting no change, but among the metal oxides alone it was hardly better than predicting no change. Barriers for electrons failed the same check (1.6 eV off, no better than no change), and oxynitrides, the interface's own dipole and the other properties are unchecked.", "properties": {"barrier for holes": {"bar": "missed, with an error in a change of 0.63 eV, where 0.5 was allowed and predicting no change gives 1.03", "least_change_taken_as_resolved": "0.65 eV"}}, "failed": {"barrier for electrons": "an error in a change of 1.63 eV, against a bar of 0.50 and 1.60 for predicting no change"}}, "known_limit": "Against 12 measured cases on GaN and SiC, ten of this method's conduction edges were within about 0.8 eV, as often high as low. MgO's was about 3 eV too low, and that of an oxide of Al and Ti 1.5 eV too high. So a change in the barrier for electrons between insulators was no better than predicting none.", "caveats": ["By our own rule, a cell is partly crystallised if its cations' strongest Bragg peak is over half a perfect crystal's. Glassy ones have 0.15 to 0.4 of it, and some lie between.", "The hybrid's gaps of these glasses can miss those of real films by about 2 eV either way. Silica's is 9.9 eV against a measured 8.9 (Afanas'ev and Stesmans, 2000), and MgO's barriers on GaN are 2.3 eV for holes and 0.1 for electrons, against a measured 1.2 and 2.8 (Supardan and colleagues, 2019)."], "quench_ps": 14.7, "partly_crystallised": false, "density_g_cm3": 4.2, "optical_permittivity_zz": 4.334, "gap_ev": {"r2scan": 3.28, "hse06": 4.412, "dielectric_dependent_pbe0": 4.985, "dielectric_dependent_pbe0_with_vibrations": 4.734}, "cations": {"Sn": {"anions_around": 5.636, "median_bond_angstrom": 2.035}, "Ti": {"anions_around": 5.4, "median_bond_angstrom": 1.925}}, "largest_force_left_ev_angstrom": 0.045, "structure_from_learned_potential": {"lattice_angstrom": [[11.32, 0.0, 0.0], [0.0, 11.32, 0.0], [0.0, 0.0, 11.32]], "sites_fractional": [["Sn", 0.1465, 0.4135, 0.824], ["O", 0.7064, 0.4755, 0.1779], ["O", 0.4044, 0.9256, 0.8765], ["Sn", 0.2274, 0.3487, 0.5312], ["O", 0.2617, 0.1672, 0.5303], ["O", 0.2719, 0.5595, 0.1854], ["O", 0.1697, 0.9838, 0.4212], ["Ti", 0.0403, 0.3919, 0.3164], ["O", 0.5893, 0.1754, 0.2168], ["O", 0.9049, 0.6856, 0.8225], ["O", 0.2371, 0.7588, 0.5], ["O", 0.3937, 0.3854, 0.4715], ["O", 0.9506, 0.4369, 0.4482], ["O", 0.2159, 0.8939, 0.0728], ["Ti", 0.4023, 0.7324, 0.493], ["Sn", 0.5357, 0.823, 0.2531], ["Ti", 0.3505, 0.4769, 0.3139], ["O", 0.8186, 0.0767, 0.2095], ["Sn", 0.7106, 0.6572, 0.4702], ["Ti", 0.891, 0.5383, 0.8672], ["O", 0.3699, 0.7027, 0.6612], ["Sn", 0.5238, 0.8046, 0.9584], ["Ti", 0.7549, 0.2683, 0.7413], ["O", 0.3413, 0.0205, 0.2766], ["O", 0.5455, 0.1263, 0.9968], ["O", 0.1019, 0.3418, 0.1503], ["O", 0.332, 0.9887, 0.6277], ["Ti", 0.8797, 0.2607, 0.467], ["O", 0.0951, 0.104, 0.6796], ["O", 0.8034, 0.8092, 0.4588], ["O", 0.779, 0.3964, 0.8476], ["O", 0.8613, 0.7125, 0.1908], ["Ti", 0.9791, 0.5435, 0.5768], ["Ti", 0.1973, 0.9757, 0.2303], ["O", 0.4948, 0.1383, 0.4496], ["Ti", 0.7257, 0.6275, 0.1488], ["O", 0.6388, 0.4926, 0.4781], ["O", 0.3672, 0.7764, 0.229], ["O", 0.411, 0.6111, 0.3965], ["Ti", 0.2083, 0.6555, 0.6715], ["Sn", 0.9845, 0.8206, 0.7384], ["O", 0.0226, 0.4942, 0.9511], ["Sn", 0.5218, 0.6318, 0.7152], ["Ti", 0.5209, 0.0654, 0.851], ["Ti", 0.0801, 0.092, 0.519], ["Ti", 0.0089, 0.6909, 0.2348], ["O", 0.202, 0.4049, 0.3572], ["Ti", 0.2497, 0.8905, 0.9059], ["O", 0.4373, 0.3859, 0.2271], ["O", 0.2248, 0.568, 0.7958], ["Ti", 0.9133, 0.1811, 0.1513], ["Ti", 0.0931, 0.81, 0.4528], ["Ti", 0.1635, 0.2212, 0.0641], ["O", 0.1646, 0.8026, 0.7889], ["Ti", 0.5454, 0.3914, 0.5507], ["O", 0.7721, 0.9968, 0.9944], ["O", 0.6619, 0.1202, 0.7869], ["O", 0.0148, 0.1235, 0.03], ["O", 0.7307, 0.2412, 0.4161], ["O", 0.3191, 0.2036, 0.0718], ["O", 0.0138, 0.6753, 0.4021], ["O", 0.6293, 0.2922, 0.6452], ["O", 0.2036, 0.0383, 0.8585], ["O", 0.2348, 0.4267, 0.9857], ["O", 0.5282, 0.9197, 0.0968], ["O", 0.0698, 0.2549, 0.4792], ["O", 0.3527, 0.7325, 0.979], ["O", 0.6956, 0.0245, 0.5129], ["O", 0.1679, 0.5197, 0.5722], ["O", 0.5946, 0.7109, 0.0988], ["Ti", 0.2734, 0.7245, 0.1165], ["O", 0.1293, 0.1126, 0.2021], ["O", 0.8174, 0.8973, 0.6947], ["O", 0.0148, 0.5221, 0.2244], ["O", 0.0478, 0.6969, 0.6231], ["O", 0.9364, 0.2701, 0.2917], ["O", 0.7874, 0.5637, 0.9983], ["O", 0.0998, 0.833, 0.2794], ["O", 0.4549, 0.8686, 0.425], ["O", 0.4091, 0.1567, 0.7822], ["O", 0.8315, 0.5976, 0.5851], ["O", 0.11, 0.6744, 0.0947], ["O", 0.0122, 0.909, 0.5646], ["O", 0.9935, 0.4707, 0.7261], ["O", 0.6378, 0.9632, 0.2893], ["O", 0.5736, 0.3657, 0.0042], ["Sn", 0.3573, 0.0278, 0.4535], ["Ti", 0.7245, 0.4025, 0.0265], ["O", 0.1118, 0.257, 0.8982], ["O", 0.5719, 0.7136, 0.5678], ["O", 0.6184, 0.9185, 0.8499], ["O", 0.4885, 0.4714, 0.6774], ["Ti", 0.7734, 0.997, 0.837], ["O", 0.8135, 0.2756, 0.068], ["Ti", 0.2754, 0.1167, 0.704], ["Sn", 0.4793, 0.2616, 0.1084], ["Ti", 0.6347, 0.1106, 0.3879], ["Sn", 0.6615, 0.0412, 0.1227], ["O", 0.9579, 0.9436, 0.86], ["O", 0.9184, 0.0925, 0.4804], ["O", 0.5839, 0.6688, 0.8649], ["O", 0.6459, 0.6891, 0.3085], ["Sn", 0.0286, 0.1056, 0.8516], ["O", 0.8641, 0.146, 0.804], ["O", 0.2321, 0.3106, 0.7037], ["Ti", 0.8267, 0.9425, 0.5365], ["Ti", 0.1369, 0.4996, 0.0851], ["O", 0.8582, 0.2925, 0.6213]]}, "structure_after_r2scan": {"lattice_angstrom": [[11.36, -0.059, 0.054], [-0.059, 11.271, -0.166], [0.054, -0.166, 11.287]], "sites_fractional": [["Sn", 0.1442, 0.4134, 0.8258], ["O", 0.7082, 0.4792, 0.1798], ["O", 0.4041, 0.9236, 0.875], ["Sn", 0.2228, 0.348, 0.5292], ["O", 0.2667, 0.1687, 0.5343], ["O", 0.2677, 0.5617, 0.1894], ["O", 0.179, 0.9809, 0.4239], ["Ti", 0.0401, 0.3967, 0.306], ["O", 0.5837, 0.1792, 0.2193], ["O", 0.9047, 0.6847, 0.8229], ["O", 0.2376, 0.7568, 0.5043], ["O", 0.3865, 0.3862, 0.4662], ["O", 0.9542, 0.4293, 0.4463], ["O", 0.223, 0.8914, 0.0718], ["Ti", 0.4034, 0.7354, 0.4978], ["Sn", 0.5322, 0.8216, 0.2538], ["Ti", 0.3479, 0.4789, 0.3159], ["O", 0.8056, 0.0802, 0.2173], ["Sn", 0.7053, 0.652, 0.4708], ["Ti", 0.8907, 0.5375, 0.869], ["O", 0.367, 0.702, 0.6645], ["Sn", 0.5238, 0.8032, 0.957], ["Ti", 0.754, 0.2665, 0.7402], ["O", 0.3531, 0.0259, 0.2814], ["O", 0.5444, 0.1258, 0.9968], ["O", 0.1134, 0.3426, 0.1456], ["O", 0.3394, 0.9961, 0.6317], ["Ti", 0.8893, 0.2565, 0.4669], ["O", 0.0994, 0.0987, 0.6845], ["O", 0.8008, 0.8041, 0.4588], ["O", 0.7792, 0.3962, 0.8478], ["O", 0.8615, 0.7181, 0.1918], ["Ti", 0.9768, 0.5364, 0.5803], ["Ti", 0.2126, 0.9701, 0.2309], ["O", 0.5048, 0.1496, 0.4585], ["Ti", 0.7259, 0.6322, 0.1507], ["O", 0.6293, 0.4864, 0.4754], ["O", 0.3616, 0.783, 0.2321], ["O", 0.4104, 0.615, 0.3946], ["Ti", 0.2035, 0.6577, 0.6697], ["Sn", 0.9808, 0.8196, 0.7372], ["O", 0.0195, 0.4907, 0.9531], ["Sn", 0.5125, 0.6221, 0.7153], ["Ti", 0.5186, 0.0652, 0.8497], ["Ti", 0.0831, 0.0843, 0.5224], ["Ti", 0.0097, 0.6943, 0.2305], ["O", 0.1968, 0.4043, 0.3559], ["Ti", 0.2491, 0.893, 0.9045], ["O", 0.44, 0.3945, 0.2256], ["O", 0.2198, 0.5682, 0.7894], ["Ti", 0.8992, 0.1803, 0.1476], ["Ti", 0.099, 0.8104, 0.4489], ["Ti", 0.166, 0.211, 0.0681], ["O", 0.161, 0.8045, 0.7866], ["Ti", 0.5405, 0.3807, 0.5455], ["O", 0.7727, 0.0085, 0.9965], ["O", 0.6607, 0.1182, 0.7836], ["O", 0.0093, 0.1232, 0.0355], ["O", 0.74, 0.2418, 0.4135], ["O", 0.3216, 0.213, 0.0659], ["O", 0.018, 0.6773, 0.3949], ["O", 0.6314, 0.2953, 0.6451], ["O", 0.2025, 0.0406, 0.8686], ["O", 0.2409, 0.4454, 0.977], ["O", 0.5233, 0.9192, 0.0976], ["O", 0.0716, 0.2461, 0.4868], ["O", 0.3583, 0.725, 0.9786], ["O", 0.6997, 0.026, 0.5116], ["O", 0.1599, 0.5178, 0.5679], ["O", 0.5958, 0.7141, 0.0986], ["Ti", 0.2759, 0.721, 0.1141], ["O", 0.147, 0.1048, 0.1972], ["O", 0.8176, 0.8977, 0.6931], ["O", 0.0089, 0.5228, 0.2165], ["O", 0.0429, 0.693, 0.6228], ["O", 0.9463, 0.2638, 0.2856], ["O", 0.7838, 0.568, 0.9981], ["O", 0.1036, 0.8353, 0.2771], ["O", 0.4567, 0.8709, 0.4311], ["O", 0.4073, 0.1622, 0.7928], ["O", 0.8284, 0.5903, 0.5781], ["O", 0.1126, 0.6758, 0.0909], ["O", 0.0137, 0.9059, 0.5623], ["O", 0.9905, 0.4675, 0.7279], ["O", 0.6314, 0.9639, 0.2896], ["O", 0.5719, 0.3693, 0.003], ["Sn", 0.3676, 0.0348, 0.4579], ["Ti", 0.7219, 0.4063, 0.0264], ["O", 0.1144, 0.2565, 0.9026], ["O", 0.5688, 0.7088, 0.5725], ["O", 0.619, 0.9187, 0.8529], ["O", 0.4767, 0.4614, 0.6733], ["Ti", 0.7718, 0.9994, 0.8381], ["O", 0.804, 0.2759, 0.0668], ["Ti", 0.2768, 0.124, 0.7088], ["Sn", 0.4811, 0.2647, 0.1089], ["Ti", 0.6423, 0.1129, 0.3888], ["Sn", 0.6538, 0.0424, 0.1237], ["O", 0.9547, 0.9434, 0.8618], ["O", 0.9239, 0.0856, 0.4769], ["O", 0.5841, 0.6667, 0.8599], ["O", 0.6424, 0.6896, 0.31], ["Sn", 0.0269, 0.1059, 0.855], ["O", 0.8646, 0.1465, 0.8054], ["O", 0.2302, 0.3123, 0.7028], ["Ti", 0.8275, 0.9403, 0.5343], ["Ti", 0.1405, 0.5011, 0.0824], ["O", 0.8605, 0.2875, 0.6209]]}, "run_times": ["r²SCAN and HSE06 on the channel's crystal in our DFT code (8 atoms): 8 s on 16 vCPUs (Intel Xeon).", "melt and quench of the insulator on the channel with PET-MAD, 10 runs (279 atoms): 674 to 2,128 s each on 16 vCPUs (AMD EPYC, Intel Xeon).", "r²SCAN relaxation of the stack in our DFT code, 10 runs (375 atoms): 202 to 1,259 s each on 16 vCPUs (AMD EPYC, Intel Xeon).", "melt, quench and vibrations of the glass with PET-MAD, on its energy's gradient, 6 runs (108 atoms): 3,060 to 3,246 s each on 4 vCPUs (AMD EPYC).", "r²SCAN relaxation of the glass in our DFT code, 6 runs (108 atoms): 138 to 627 s each on 16 vCPUs (AMD EPYC, Intel Xeon).", "levels of the glass in our DFT code, once with HSE06 and twice with dielectric-dependent PBE0, 6 runs (108 atoms): 368 to 772 s each on 16 vCPUs (AMD EPYC, Intel Xeon)."]}